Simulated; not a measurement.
{"formula": "LaNiPt2Al4", "space_group": "R-3m", "property": "optical response and colour of a metal", "method": {"name": "r²SCAN", "program": "dft", "known_error": "In our tests on 21 metals, its reflectance near 633 nm missed the measured one by 4 percentage points in the median, but by 19 to 28 in copper, TiN and AuAl₂, and in an earlier test by 38 in VN."}, "notes": ["The spectrum is that of independent particles, without local fields or spin–orbit coupling. The free electrons' damping isn't calculated, but taken as 0.1 eV. The transitions between bands are smeared by 0.1 eV, and their lifetimes, which would smooth peaks and dips, are left out.", "A reflectance is a flat surface's at normal incidence, and the colour is that of its mirror reflection in daylight. They and ε are means over polarisations. The film is free-standing and has that mean ε, and the sunlight is AM1.5G. The sphere is far smaller than the wavelength, and a value for a range is a mean over photon energy.", "r²SCAN misplaces the f levels of La, so the transitions from or to them are unreliable.", "The lowest plasmon is taken as the first energy at which ε₁ rises through zero with an ε₂ under 2, or under 5 if that zero is sharp. The strongest peak of energy loss can lie far higher. Over 8 eV ε₁ often grazes zero, so the plasmon can be many eV wide, and another zero could have counted. Its energy hasn't been tested against measurement."], "values": {"unscreened_plasma_energy_of_free_electrons_eV": 4.64, "least_unscreened_plasma_energy_over_polarisations_eV": 3.18, "polarisation_of_plasmon_and_onset": "across c", "lowest_plasmon_eV": 15.42, "interband_onset_eV": null, "reflectance_percent": {"450 nm": 45, "550 nm": 43, "633 nm": 49, "650 nm": 51}, "permittivity_at_633_nm": {"ε1": -2.4, "ε2": 11}, "interband_ε2": {"0.5 eV": 77, "0.75 eV": 34, "1 eV": 26, "1.25 eV": 21, "1.5 eV": 15, "2 eV": 11, "3 eV": 9.9, "5 eV": 7.9}, "plasmonic_quality_−ε1/ε2_at_633_nm": 0.23, "colour_CIELAB": {"L*": 73, "a*": 4, "b*": 0, "C*": 4}, "sunlight_absorbed_by_an_opaque_piece_percent": 41, "daylight_through_a_10_nm_film_percent": 38, "width_of_hyperbolic_range_eV": 0.0, "absorption_of_a_small_sphere_in_water_um2_per_um3": {"400 to 700 nm": 22, "700 to 1350 nm": 6.5}, "mean_interband_ε2_from_800_to_2500_nm": 30}, "structure": {"cell": {"a": 4.219, "c": 27.247}, "sites": [["La", "3a", 0, 0, 0], ["Ni", "3b", 0, 0, 0.5], ["Pt", "6c", 0, 0, 0.2312], ["Al", "6c", 0, 0, 0.1363], ["Al", "6c", 0, 0, 0.4101]], "relaxed_in": "r²SCAN", "starting_structure": "a calculated one from the Alexandria database"}, "ground_state": {"method": "r²SCAN", "program": "dft", "energy_above_hull_meV_per_atom": 107, "magnetic_order": "none"}, "notes_on_the_results": {"notes": ["The free electrons' plasma energy is 4.64 eV (5.2 across c and 3.2 along c). The plasmon is given for light polarised across c, where the crystal conducts best. That polarisation's ε₁ first rises through zero at 2.38 eV, but with an ε₂ of 11 that is too damped to count as a plasmon. The lowest zero that is sharp, or has little loss, is the plasmon at 15.42 eV.", "For light polarised across c, the ε₂ of the transitions between bands is already over 1 at 0.3 eV, the lowest energy that is looked at, so no onset is given. A clear window, in which it stays under 1 just above the plasmon, is looked for only where the plasmon lies under 5 eV.", "At 633 nm, by axis, ε is −3.8 + 11i across c and 0.17 + 11i along c. Depending on the polarisation, it reflects 52% across c and 44% along c, a contrast of 8 points.", "The absorption of a small sphere of it in water has no strong, clear peak between 0.5 and 5 eV, but rises to 59 μm² per μm³ by 5 eV. The sphere's plasmon needs ε₁ near −3.5 and a small ε₂.", "From 3.65 eV to 5.49 eV, ε₁ is negative for one polarisation and positive for another, and that is the widest of several such stretches. But to count as hyperbolic it has to be larger in size than ε₂ in both, and no such range is 0.05 eV wide. Within that stretch it comes nearest at 5.00 eV, where ε is −0.99 + 7.2i across c and 1.3 + 9.3i along c."]}, "run_times": {"this_property": ["r²SCAN single point with independent-particle optics (8 atoms, 400 k-points, 109 bands, k·p interpolation between the k-points): 82 s on 4 vCPUs (Intel Xeon)."]}}